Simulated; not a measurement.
{"formula": "Ti3TaN4", "space_group": "Pm-3m", "property": "electron–phonon coupling and superconductivity", "method": {"name": "Harmonic phonons and their coupling to the electrons by linear response in PBEsol, with spin–orbit coupling, and then the isotropic Eliashberg equations, with an assumed μ* of 0.13, the conventional value (arXiv:cond-mat/9604124), which we take at the phonons' root mean square energy", "program": "dft", "known_error": "In our tests on 11 heavy superconductors it gave 0.4 to 3.4 times the measured transition temperatures, and typically 0.8 times."}, "notes": ["The mesh of phonons stands for a supercell 13 Å wide. The electrons' smearing of 0.4 eV, with which the phonons were calculated, can hide a weak charge-density wave. For the sums over the Fermi surface, the phonons and their coupling were interpolated onto a much denser mesh.", "Our own script gets the gap at 0 K, which is Δ and not 2Δ, from the isotropic transition by Mitrović's fit, the coherence length from that gap, and the penetration depth from λ and the plasma energy, as means over directions for a crystal without defects.", "It's in PBEsol since the DFT code's linear response in r²SCAN doesn't take spin–orbit coupling."], "caution": "Some of these results are doubtful; see the notes after them.", "values": {"electron_phonon_coupling_lambda": 0.96, "lambda_by_the_element_that_moves": {"Ti": 0.58, "Ta": 0.18, "N": 0.2}, "three_lowest_branches_share_of_lambda_percent": 19, "most_strongly_coupled_share_of_the_zone_that_gives_half_of_lambda_percent": 40, "superconducting_temperature_K": 17, "superconducting_temperature_at_other_mu_star_K": {"0.10": 20, "0.16": 14}, "superconducting_temperature_anisotropic_K": 18, "superconducting_temperature_by_mcmillans_formula_K": 18, "superconducting_temperature_by_allen_and_dynes_formula_K": 19, "superconducting_gap_meV": 2.8, "gap_spread_percent": 40, "london_penetration_depth_nm": 32, "coherence_length_nm": 31, "sommerfeld_coefficient_with_phonon_enhancement_mJ_per_K2_per_mol_of_formula_units": 15, "states_of_both_spins_at_fermi_level_per_eV_per_atom": 0.42, "plasma_energy_eV": 8.5, "root_mean_square_fermi_speed_1e6_m_per_s": 0.8, "coupling_weighted_logarithmic_mean_phonon_energy_meV": 27, "coupling_weighted_root_mean_square_phonon_energy_meV": 36, "lambda_times_mean_square_phonon_energy_meV2": 1300, "phonon_energy_below_which_half_of_lambda_lies_meV": 24, "highest_phonon_energy_meV": 83}, "structure": {"cell": {"a": 4.28}, "sites": [["Ti", "3c", 0, 0.5, 0.5], ["Ta", "1a", 0, 0, 0], ["N", "1b", 0.5, 0.5, 0.5], ["N", "3d", 0.5, 0, 0]], "relaxed_in": "r²SCAN", "starting_structure": "an ordered model of a disordered alloy, made by putting other elements into a structure from the Materials Project or the Crystallography Open Database and relaxing it with the learned potential PET-OMat"}, "ground_state": {"method": "r²SCAN", "program": "dft", "energy_above_hull_meV_per_atom": 64, "magnetic_order": "none"}, "notes_on_the_results": {"notes": ["The values aren't for the structure given, but for the one to which it relaxes again in PBEsol without spin–orbit coupling, where its volume is 1.8% smaller.", "The anisotropic transition temperature is from equations that let the gap vary over the Fermi surface, and follow the density of states away from the Fermi level. At a quarter of that temperature, the middle 90% of the states at the Fermi level have gaps of 2.25 to 3.39 meV, a spread of 40% of their mean.", "With an eighth of the points on the mesh for the Fermi surface, λ comes out within 1%, and the transition 0.1 K lower. The full mesh's density of states is within 3% of the converged one. The phonons' own mesh wasn't refined. The phonons were calculated directly at none of the wavevectors that would double the primitive cell, so an instability there could be missed."]}, "run_times": {"this_property": ["PBEsol single point, 2 runs (8 atoms): 4 s (108 k-points) and 8 s (1,024 k-points) on 4 vCPUs (AMD EPYC).", "PBEsol relaxation (8 atoms, 500 k-points, 5 steps): 10 s on 4 vCPUs (AMD EPYC).", "PBEsol+SOC DFPT electron–phonon coupling with its ground state, Boltzmann resistivity and Eliashberg equations (8 atoms, 9×9×9 k-mesh, 3×3×3 q-mesh, 20×20×20 fine k- and q-mesh): 2.1 h on 60 vCPUs (Intel Xeon).", "Together these used 127 vCPU-hours."]}}